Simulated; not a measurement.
{"formula": "SrIr4Ga6", "space_group": "P-6m2", "property": "optical response and colour of a metal", "method": {"name": "r²SCAN", "program": "dft", "known_error": "In our tests on 21 metals, its reflectance near 633 nm missed the measured one by 4 percentage points in the median, but by 19 to 28 in copper, TiN and AuAl₂, and in an earlier test by 38 in VN."}, "notes": ["The spectrum is that of independent particles, without local fields or spin–orbit coupling. The free electrons' damping isn't calculated, but taken as 0.1 eV. The transitions between bands are smeared by 0.1 eV, and their lifetimes, which would smooth peaks and dips, are left out.", "A reflectance is a flat surface's at normal incidence, and the colour is that of its mirror reflection in daylight. They and ε are means over polarisations. The film is free-standing and has that mean ε, and the sunlight is AM1.5G. The sphere is far smaller than the wavelength, and a value for a range is a mean over photon energy.", "The lowest plasmon is taken as the first energy at which ε₁ rises through zero with an ε₂ under 2, or under 5 if that zero is sharp. The strongest peak of energy loss can lie far higher. Over 8 eV ε₁ often grazes zero, so the plasmon can be many eV wide, and another zero could have counted. Its energy hasn't been tested against measurement."], "values": {"unscreened_plasma_energy_of_free_electrons_eV": 4.05, "least_unscreened_plasma_energy_over_polarisations_eV": 2.92, "polarisation_of_plasmon_and_onset": "along c", "lowest_plasmon_eV": 15.04, "interband_onset_eV": null, "reflectance_percent": {"450 nm": 57, "550 nm": 59, "633 nm": 61, "650 nm": 61}, "permittivity_at_633_nm": {"ε1": -6.0, "ε2": 21}, "interband_ε2": {"0.5 eV": 71, "0.75 eV": 64, "1 eV": 56, "1.25 eV": 44, "1.5 eV": 28, "2 eV": 20, "3 eV": 12, "5 eV": 7.6}, "plasmonic_quality_−ε1/ε2_at_633_nm": 0.29, "colour_CIELAB": {"L*": 81, "a*": 1, "b*": 2, "C*": 2}, "sunlight_absorbed_by_an_opaque_piece_percent": 35, "daylight_through_a_10_nm_film_percent": 23, "width_of_hyperbolic_range_eV": 0.0, "absorption_of_a_small_sphere_in_water_um2_per_um3": {"400 to 700 nm": 17, "700 to 1350 nm": 4.0}, "mean_interband_ε2_from_800_to_2500_nm": 52}, "structure": {"cell": {"a": 7.414, "c": 3.89}, "sites": [["Sr", "1a", 0, 0, 0], ["Ir", "1c", "1/3", "2/3", 0], ["Ir", "3k", 0.7944, 0.2056, 0.5], ["Ga", "3j", 0.5321, 0.4679, 0], ["Ga", "3k", 0.1939, 0.8061, 0.5]], "relaxed_in": "r²SCAN", "starting_structure": "a calculated one from the Alexandria database"}, "ground_state": {"method": "r²SCAN", "program": "dft", "energy_above_hull_meV_per_atom": 67, "magnetic_order": "none"}, "notes_on_the_results": {"notes": ["The free electrons' plasma energy is 4.05 eV (2.9 across c and 5.7 along c). The plasmon is given for light polarised along c, where the crystal conducts best. That polarisation's ε₁ first rises through zero at 4.22 eV, but with an ε₂ of 6.3 that is too damped to count as a plasmon. The lowest zero that is sharp, or has little loss, is the plasmon at 15.04 eV.", "For light polarised along c, the ε₂ of the transitions between bands is already over 1 at 0.3 eV, the lowest energy that is looked at, so no onset is given. A clear window, in which it stays under 1 just above the plasmon, is looked for only where the plasmon lies under 5 eV.", "At 633 nm, depending on the polarisation, it reflects 59% across c and 63% along c, a contrast of 4 points.", "The absorption of a small sphere of it in water has no strong, clear peak between 0.5 and 5 eV, but rises to 54 μm² per μm³ by 5 eV. The sphere's plasmon needs ε₁ near −3.5 and a small ε₂.", "From 0.3 eV, the lowest energy that is looked at, to 1.04 eV, ε₁ is negative for one polarisation and positive for another, and that is the widest of several such stretches. But to count as hyperbolic it has to be larger in size than ε₂ in both, and no such range is 0.05 eV wide. Within that stretch it comes nearest at 0.64 eV, where ε is 11 + 74i across c and −42 + 68i along c."]}, "run_times": {"this_property": ["r²SCAN single point with independent-particle optics (11 atoms, 396 k-points, 164 bands, k·p interpolation between the k-points): 2.6 min on 4 vCPUs (Intel Xeon)."]}}